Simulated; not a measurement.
{"formula": "FeTaO4", "space_group": "P2/c", "property": "surface energy and band edges", "of": {"face": "(0 1 1)", "termination": "O, with Fe at 0.18 Å beneath it as cut"}, "method": {"name": "r²SCAN+U (U = 2.5 eV on Fe) on a slab, with HSE06 for the band edges that are marked so", "program": "dft", "known_error": "Magnets with a gap are untested, and on ten faces of other crystals ionisation energies were on average 0.8 eV too low in r²SCAN and 0.4 eV off in HSE06, and up to 1.7 and 1.1 too low. No slab in those tests had a U."}, "notes": ["The slab was started in the crystal's magnetic order, and no other was tried at the face.", "The band edges are the crystal's own, and leave out the face's states in the gap.", "The moments are sizes, for each element's outermost atoms, however deep those lie. Each is within a sphere whose radius is about 0.4 of its atom's shortest bond, so a change in that bond at the face changes the value by that alone.", "The cut breaks 11.4 Fe–O (1.99 to 2.02 Å) and 5.7 Ta–O (2.13 Å) bonds per nm², for the two new faces together.", "With a U, the d or f electrons at a face may have several states, and no other was sought.", "The slab is bare and stoichiometric. A learned potential (PET-OMat) chose its cut and starting positions, from which r²SCAN+U relaxed it, with its middle held. A reconstruction may have been missed.", "The values leave out spin–orbit coupling.", "The remaining notes are on the crystal's structure and ground state.", "In our tests on oxides, the gap in r²SCAN with a U missed measured ones by 0.5 eV on average, and was about as often too wide as too narrow.", "r²SCAN+U can choose the wrong magnetic order, or give one to a crystal that really has none."], "values": {"surface_energy_J_per_m2": 1.17, "ionisation_energy_eV": 6.84, "electron_affinity_eV": 4.21, "ionisation_energy_hse06_eV": 7.54, "electron_affinity_hse06_eV": 3.9, "gap_at_face_eV": 2.35, "empty_surface_states_below_conduction_bottom_eV": 0.28, "tensile_surface_stress_averaged_over_directions_N_per_m": 0.3, "outer_atoms_move_out_from_slab_middle_A": {"O": -0.07}, "moment_within_spheres_of_topmost_atoms_μB": {"Fe": 3.77}, "their_moment_within_spheres_in_the_crystal_μB": {"Fe": 4.02}}, "structure": {"cell": {"a": 4.654, "b": 5.629, "c": 5.013, "beta": 90.14}, "sites": [["Fe", "2e", 0, 0.165, 0.25], ["Ta", "2f", 0.5, 0.6782, 0.25], ["O", "4g", 0.2316, 0.1159, 0.9153], ["O", "4g", 0.2755, 0.3873, 0.4228]], "relaxed_in": "r²SCAN+U (U = 2.5 eV on Fe)", "starting_structure": "a calculated one from the Alexandria database", "slab": {"atoms": 120, "thickness_A": 18.7, "surface_cell": {"a": 7.54, "b": 9.31, "gamma": 89.9}}}, "ground_state": {"method": "r²SCAN+U", "program": "dft", "energy_above_hull_meV_per_atom": 0, "magnetic_order": "antiferromagnetic"}, "run_times": {"this_property": ["The learned potential PET-OMat, first guess at the structure, which DFT may not use (24 atoms): 11 s on 4 vCPUs (AMD EPYC).", "The learned potential PET-OMat, screening and relaxations of candidate slabs, 4 runs: from 91 s (at most 96 atoms, 1 face) to 4.8 min (at most 96 atoms, 10 faces) on 16 vCPUs (AMD EPYC), summing to 13 min.", "r²SCAN+U relaxation in a fixed cell, 6 runs (spin-polarised, cell with vacuum): from 31 s (48 atoms, 8 k-points, 4 steps) to 2.4 min (120 atoms, 6 k-points, 6 steps) on 16 vCPUs (AMD EPYC), summing to 7.5 min.", "r²SCAN+U single point, 12 runs (spin-polarised): from 9 s (24 atoms, 60 k-points) to 1.7 min (96 atoms, 12 k-points, cell with vacuum) on 16 vCPUs (AMD EPYC), summing to 8.0 min.", "r²SCAN+U single point with band energies, 3 runs (spin-polarised, cell with vacuum): from 93 s (72 atoms, 12 k-points, bands at 22 k-points) to 3.5 min (120 atoms, 9 k-points, bands at 17 k-points) on 16 vCPUs (AMD EPYC), summing to 8.2 min.", "r²SCAN+U single point with band energies (24 atoms, 36 k-points, bands at 1 k-point, spin-polarised): 27 s on 4 vCPUs (AMD EPYC).", "HSE06 single point with band energies (24 atoms, 36 k-points, bands at 5 k-points, spin-polarised): 63 s on 16 vCPUs (AMD EPYC).", "HSE06 single point, 3 runs (spin-polarised, cell with vacuum): from 2.5 min (48 atoms, 6 k-points) to 5.2 min (72 atoms, 6 k-points) on 16 vCPUs (AMD EPYC), summing to 11 min.", "Together these used 13 vCPU-hours.", "These runs were for 3 cuts of its faces together."]}}